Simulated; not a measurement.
{"formula": "Ti3SbN", "space_group": "Cmcm", "property": "optical response and colour of a metal", "method": {"name": "r²SCAN", "program": "dft", "known_error": "In our tests on 21 metals, its reflectance near 633 nm missed the measured one by 4 percentage points in the median, but by 19 to 28 in copper, TiN and AuAl₂, and in an earlier test by 38 in VN."}, "notes": ["The spectrum is that of independent particles, without local fields or spin–orbit coupling. The free electrons' damping isn't calculated, but taken as 0.1 eV. The transitions between bands are smeared by 0.1 eV, and their lifetimes, which would smooth peaks and dips, are left out.", "A reflectance is a flat surface's at normal incidence, and the colour is that of its mirror reflection in daylight. They and ε are means over polarisations. The film is free-standing and has that mean ε, and the sunlight is AM1.5G. The sphere is far smaller than the wavelength, and a value for a range is a mean over photon energy.", "The lowest plasmon is taken as the first energy at which ε₁ rises through zero with an ε₂ under 2, or under 5 if that zero is sharp. The strongest peak of energy loss can lie far higher. Over 8 eV ε₁ often grazes zero, so the plasmon can be many eV wide, and another zero could have counted. Its energy hasn't been tested against measurement."], "structure": {"cell": {"a": 3.266, "b": 11.089, "c": 8.194}, "sites": [["Ti", "4c", 0, 0.0373, 0.25], ["Ti", "8f", 0, 0.3831, 0.0435], ["Sb", "4c", 0, 0.7443, 0.25], ["N", "4a", 0, 0, 0]], "relaxed_in": "r²SCAN", "starting_structure": "a calculated one, made by putting other elements into a structure from the Materials Project or the Crystallography Open Database and relaxing it with the learned potential PET-OMat"}, "values": {"unscreened_plasma_energy_of_free_electrons_eV": 2.48, "least_unscreened_plasma_energy_over_polarisations_eV": 1.77, "polarisation_of_plasmon_and_onset": "along c", "lowest_plasmon_eV": 17.65, "interband_onset_eV": null, "reflectance_percent": {"450 nm": 44, "550 nm": 48, "633 nm": 52, "650 nm": 53}, "permittivity_at_633_nm": {"ε1": -1.1, "ε2": 17}, "interband_ε2": {"0.5 eV": 68, "0.75 eV": 48, "1 eV": 41, "1.25 eV": 32, "1.5 eV": 25, "2 eV": 16, "3 eV": 12, "5 eV": 11}, "plasmonic_quality_−ε1/ε2_at_633_nm": 0.07, "colour_CIELAB": {"L*": 75, "a*": 0, "b*": 4, "C*": 4}, "sunlight_absorbed_by_an_opaque_piece_percent": 44, "daylight_through_a_10_nm_film_percent": 28, "width_of_hyperbolic_range_eV": 0.0, "absorption_of_a_small_sphere_in_water_um2_per_um3": {"400 to 700 nm": 17, "700 to 1350 nm": 5.3}, "mean_interband_ε2_from_800_to_2500_nm": 41}, "ground_state": {"method": "r²SCAN", "program": "dft", "energy_above_hull_meV_per_atom": 13, "magnetic_order": "none"}, "notes_on_the_results": {"notes": ["The free electrons' plasma energy is 2.48 eV (2.7 along a, 1.8 along b and 2.8 along c). The plasmon is given for light polarised along c, where the crystal conducts best. That polarisation's ε₁ first rises through zero at 0.78 eV, but with an ε₂ of 34 that is too damped to count as a plasmon. The lowest zero that is sharp, or has little loss, is the plasmon at 17.65 eV.", "Up to 8 eV, the mean ε₂ of the transitions between bands has a local peak of 11 at 4.9 eV. For light polarised along c, the ε₂ of the transitions between bands is already over 1 at 0.3 eV, the lowest energy that is looked at, so no onset is given. A clear window, in which it stays under 1 just above the plasmon, is looked for only where the plasmon lies under 5 eV.", "At 633 nm, by axis, ε is 1.3 + 14i along a, −1.4 + 19i along b and −3.4 + 17i along c. Depending on the polarisation, it reflects 46% along a, 54% along b and 56% along c, a contrast of 9 points by the unrounded values.", "The absorption of a small sphere of it in water has no strong, clear peak between 0.5 and 5 eV, but rises to 45 μm² per μm³ by 5 eV. The sphere's plasmon needs ε₁ near −3.5 and a small ε₂.", "From 6.10 eV to 6.84 eV, ε₁ is negative for one polarisation and positive for another, and that is the widest of several such stretches. But to count as hyperbolic it has to be larger in size than ε₂ in both, and no such range is 0.05 eV wide. Within that stretch it comes nearest at 6.40 eV, where ε is −1.2 + 7.6i along a, −0.81 + 6.4i along b and 1.2 + 8.3i along c."]}, "run_times": {"this_property": ["r²SCAN single point with independent-particle optics (10 atoms, 432 k-points, 216-point k-mesh for the optics, 134 bands, k·p interpolation between the k-points): 1.9 min on 4 vCPUs (AMD EPYC)."]}}